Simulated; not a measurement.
{"title": "H₂S(g) → SH* + H*, at the two atoms of one dimer (bare As and bare As) on AlAs(001)-c(4×4)β", "sort": "dissociative adsorption", "process": "epitaxy on AlAs from the vapour, or its doping, pretreatment or contamination", "equation": "H₂S(g) → SH* + H*", "surface": "AlAs(001)-c(4×4)β: blocks of three As dimers on a whole layer of As. It is clean. The site is the two atoms of one dimer (As and As), which are bare. That dimer is the middle one of its block. In the equation, * marks a group on the surface.", "molecules": ["hydrogen sulfide"], "series": [{"series": "dissociative adsorption, as the crystal changes (reaction: H₂S(g) → SH* + H*; face: (001)-c(4×4)β; cover of the other sites: none; at the two atoms of one dimer (bare As and bare As))", "what_changes": "the crystal", "here": "AlAs"}, {"series": "dissociative adsorption, as the reaction changes (crystal: AlAs; face: (001)-c(4×4)β; cover of the other sites: none; at the two atoms of one dimer (bare As and bare As))", "what_changes": "the reaction", "here": "H₂S(g) → SH* + H*"}, {"series": "dissociative adsorption, as the face changes (reaction: H₂S(g) → SH* + H*; crystal: AlAs; cover of the other sites: none)", "what_changes": "the face", "here": "(001)-c(4×4)β, at the two atoms of one dimer (bare As and bare As)"}], "method": {"slab": "The slab has 8 atomic layers, and was built at the bulk's r²SCAN+rVV10 lattice constants. Its lowest two layers are held, as is the underside's ending of H on three dangling bonds in four. The top's reconstruction and cover were chosen, and weren't tested against others. For this record DFT relaxed all but the 28 held atoms of the slab's 74 (Al₂₄As₃₈H₁₂), in a periodic cell of 11.33 by 11.33 Å at 90° (1.28 nm²) that is 27.5 Å high. Any DFT that went into making the slab beforehand, as for its lattice constants, was done in our DFT code, another plane-wave PAW code.", "dft": "Plane-wave PAW DFT in VASP 6.6.1, with a cutoff of 500 eV, a 2×2 mesh of k-points shifted from Γ by 0.5 and 0.5 of a step, Gaussian smearing of 0.02 eV and a dipole correction. Each gas is one molecule in a box, at the same cutoff. The PAW datasets are VASP's Al, As_d, H_GW and S_h, whose projectors are applied in real space on slabs. Structures were converged on r²SCAN+rVV10's own forces, to 0.03 eV/Å unless a doubt says otherwise, by our optimiser, in which a learned potential only chooses the next point. Each energy is then a single point from a fresh start, with its total moment held at a whole number. Where a closed shell on a slab had orbitals that polarise easily, or a narrow gap, a start with opposed moments was tried too, and a triplet if that won, if the gap was narrow or, in r²SCAN+rVV10, if one atom had filled and empty levels close together. A molecule with a small gap was tried at other total moments. Other methods began from r²SCAN+rVV10's moments, and on a slab kept an open shell's total. The lowest state is given, and that search can miss a lower one. The values in HSE06-D3(BJ), rev-vdW-DF2 and RPBE are such single points on r²SCAN+rVV10's structures, and not those methods' own minima or saddles. RPBE has no dispersion term, so can put a state that dispersion binds, as it does a large adsorbed molecule, far too high. Short launches in RPBE start each run, seed its spins, and print the charges of r²SCAN+rVV10's orbitals, which they then hold still. Their energies and forces, of which VASP can warn, aren't used.", "search": "Paths were searched with the potential PET-MAD (PET-MAD-S 1.6, learned from r²SCAN without spin), with D3(BJ) added. From 2 choices of reacting atoms it relaxed 104 poses with the bonds half made, tried to climb from 10 of them to saddles, and drove the bonds from 10 other starts, and found 20 paths, repeats included. 2 of the lowest paths were then tried in DFT. The record gives one that runs downhill from the gas if there is one, and otherwise the lowest, preferring those without side reactions. Each saddle has a negative curvature in DFT, and was followed down on both sides. A lower path, or another reaction altogether, may exist. Any barrier between the gas and the path's start wasn't searched for in DFT.", "zero_point_terms": "They are harmonic, from the vibrations of 9 atoms at and around the reacting bonds, with all the others held. Each is for r²SCAN+rVV10's own states, and needn't suit a method whose value is between others. DFT's are from central differences of 0.03 Å, which soften the turning of an X–H, so that a free H₂'s or HF's reads up to about 200i cm⁻¹. "}, "known_errors": ["This sort of step missed our check against measurements. Against 3 measured activation energies of hydrides' and HCl's sticking on Si(001) and Ge(001), with zero-point terms added and the lowest of our mechanisms for each, r²SCAN+rVV10 was off by 0.33 eV on average (98% of their mean size), and too low in each. On the same structures the error was 0.26 eV (77%) in HSE06-D3(BJ), 0.21 eV (62%) in rev-vdW-DF2, 0.19 eV (57%) in RPBE. An apparent activation energy of sticking is only a rough measure of the saddle's energy from the gas. These checks, and any counts of repeated searches, are from calculations in our DFT code, another code. On our DFT code's structures for 81 cases, VASP's barriers and energies differed from that code's by a mean 0.016 eV in r²SCAN+rVV10 (1.4% of their mean size), by 0.009 eV or less in HSE06-D3(BJ) and RPBE (under 1%), and by 0.031 eV in rev-vdW-DF2 (3%). In the 38 quickest of 64 cases that were repeated whole, r²SCAN+rVV10's values differed by a median 0.013 eV (1%). But three of those searches ended with another path or site, and had values up to fourfold, or 1.5 eV, apart.", "In 94 random steps of this kind, a second search with two to four times the tries found a path more than 0.1 eV lower, or one with no barrier, in 6, where barriers averaged 1.0 eV. Six slower ones hadn't ended, and neither search can find a mechanism that wasn't among its routes.", "In our DFT code, a finer k-mesh moved barriers and reaction energies by under 0.01 eV on average (under 1%), and by 0.17 eV at most.", "Energies are electronic ones, extrapolated to no smearing, with no zero-point, thermal or entropy terms and no spin–orbit coupling. They hold for this slab and coverage, and the slab's size wasn't varied for this case."], "reacting_bonds": {"site_and_mechanism": "SH goes to a surface As atom and H to the other", "bonds_to_form": ["S75–As6", "H76–As4"], "bonds_to_break": ["S75–H76"], "bonds_free_to_break_or_stay": ["As4–As6"]}, "outcome": "One saddle was found on the path.", "values": [{"quantity": "barrier", "definition": "The energy of the saddle less that of the path's start.", "eV": {"r²SCAN+rVV10": 1.34, "HSE06-D3(BJ)": 1.41, "rev-vdW-DF2": 1.21, "RPBE": 1.38}, "agreement": "The slab's 3 methods with dispersion span 0.20 eV, or 15% of r²SCAN+rVV10's value.", "zero_point_term_to_add_eV": {"r²SCAN+rVV10": -0.05}}, {"quantity": "saddle's energy from the gas", "definition": "The energy of the saddle less that of the reactants apart. It's negative where the saddle lies below the gas's level.", "eV": {"r²SCAN+rVV10": 1.11, "HSE06-D3(BJ)": 1.13, "rev-vdW-DF2": 1.01, "RPBE": 1.49}, "agreement": "The slab's 3 methods with dispersion agree on the sign, and span 0.12 eV, or 11% of r²SCAN+rVV10's value. RPBE, without dispersion, has the same sign as r²SCAN+rVV10.", "zero_point_term_to_add_eV": {"r²SCAN+rVV10": -0.02}}, {"quantity": "reverse barrier", "definition": "The energy of the saddle less that of the path's end.", "eV": {"r²SCAN+rVV10": 0.28, "HSE06-D3(BJ)": 0.34, "rev-vdW-DF2": 0.24, "RPBE": 0.26}, "agreement": "The slab's 3 methods with dispersion span 0.10 eV, or 36% of r²SCAN+rVV10's value.", "zero_point_term_to_add_eV": {"r²SCAN+rVV10": -0.05}}, {"quantity": "largest rise", "definition": "Each method's own largest rise from one state to a later one, between the reactants and the products, among the states that it calculated. In r²SCAN+rVV10 it's from the path's start to the saddle.", "eV": {"r²SCAN+rVV10": 1.34, "HSE06-D3(BJ)": 1.41, "rev-vdW-DF2": 1.21, "RPBE": 1.49}, "agreement": "The slab's 3 methods with dispersion span 0.20 eV, or 15% of r²SCAN+rVV10's value.", "zero_point_term_to_add_eV": {"r²SCAN+rVV10": -0.05}}, {"quantity": "adsorption energy", "definition": "The energy of the path's start less that of the reactants apart. It's negative where the gas binds, before it reacts. Only places near the reacting sites were searched.", "eV": {"r²SCAN+rVV10": -0.23, "HSE06-D3(BJ)": -0.28, "rev-vdW-DF2": -0.2, "RPBE": 0.11}, "agreement": "The slab's 3 methods with dispersion agree on the sign, and span 0.08 eV, or 35% of r²SCAN+rVV10's value. RPBE, without dispersion, has the opposite sign to r²SCAN+rVV10.", "zero_point_term_to_add_eV": {"r²SCAN+rVV10": 0.03}}, {"quantity": "reaction energy", "definition": "The energy of the path's end less that of the reactants apart. It's negative where the step releases energy. The product is the minimum in which this path ends, and may not be the lowest.", "zero_point_term_to_add_eV": {"r²SCAN+rVV10": 0.03}}, {"quantity": "reaction energy to the lowest product found", "definition": "The same equation's energy, to the lowest product found, which DFT relaxed from a like state that this or another case had reached on the same face. This case's series take this value. Its route or site, before it relaxed: as in the same step on GaAs. In it As4 is bonded to H76, As11 and As10; As6 is bonded to S75, As12 and As14; S75 is bonded to H77 and As6; H76 is bonded to As4.", "eV": {"r²SCAN+rVV10": -0.27, "HSE06-D3(BJ)": -0.39, "rev-vdW-DF2": -0.22, "RPBE": 0.23}, "agreement": "The slab's 3 methods with dispersion agree on the sign, and span 0.17 eV, or 63% of r²SCAN+rVV10's value. RPBE, without dispersion, has the opposite sign to r²SCAN+rVV10."}], "rate_constants": {"about": "log₁₀ of rates in s⁻¹ over one saddle at one site, by harmonic transition-state theory. Each takes its method's energies, and r²SCAN+rVV10's quantum vibrations of the atoms that the zero-point terms cover, with those under 50 cm⁻¹ raised to that. The spread is that of the methods with dispersion. It isn't the whole error, since tunnelling, other paths, anharmonic motion and the other atoms' entropy are left out. None is given where a barrier is too low for the theory, or from a molecule that the method binds by under 3kT. They haven't been checked against measurements, and aren't rates of growth or etching.", "tables": [{"of": "From the gas over the saddle. It's for a free site and an ideal gas at 1 Torr, and holds while adsorbed molecules mostly desorb again. None is given where they would mostly fill the site.", "rates": [{"celsius": 400, "log10_per_second": {"r²SCAN+rVV10": -5.5, "HSE06-D3(BJ)": -5.7, "rev-vdW-DF2": -4.8, "RPBE": -8.3}, "spread_in_decades": 0.9}, {"celsius": 550, "log10_per_second": {"r²SCAN+rVV10": -3.9, "HSE06-D3(BJ)": -4.0, "rev-vdW-DF2": -3.3, "RPBE": -6.2}, "spread_in_decades": 0.7}, {"celsius": 700, "log10_per_second": {"r²SCAN+rVV10": -2.8, "HSE06-D3(BJ)": -2.9, "rev-vdW-DF2": -2.3, "RPBE": -4.7}, "spread_in_decades": 0.6}]}, {"of": "From the path's start over the saddle. The molecule can desorb instead, so this doesn't rank gases by how readily they react.", "rates": [{"celsius": 400, "log10_per_second": {"r²SCAN+rVV10": 1.5, "HSE06-D3(BJ)": 0.9, "rev-vdW-DF2": null, "RPBE": null}}, {"celsius": 550, "log10_per_second": {"r²SCAN+rVV10": null, "HSE06-D3(BJ)": 2.7, "rev-vdW-DF2": null, "RPBE": null}}, {"celsius": 700, "log10_per_second": {"r²SCAN+rVV10": null, "HSE06-D3(BJ)": 4.0, "rev-vdW-DF2": null, "RPBE": null}}]}, {"of": "Backwards from the path's end over the saddle.", "rates": [{"celsius": 400, "log10_per_second": {"r²SCAN+rVV10": 11.0, "HSE06-D3(BJ)": 10.5, "rev-vdW-DF2": 11.3, "RPBE": 11.1}, "spread_in_decades": 0.8}, {"celsius": 550, "log10_per_second": {"r²SCAN+rVV10": 11.3, "HSE06-D3(BJ)": 11.0, "rev-vdW-DF2": 11.6, "RPBE": 11.4}, "spread_in_decades": 0.6}, {"celsius": 700, "log10_per_second": {"r²SCAN+rVV10": 11.6, "HSE06-D3(BJ)": 11.3, "rev-vdW-DF2": 11.8, "RPBE": 11.7}, "spread_in_decades": 0.5}]}]}, "notes": ["HSE06-D3(BJ)'s exact exchange is on VASP's coarser grid (PRECFOCK = Fast). "], "states": {"about": "All of these are r²SCAN+rVV10's, unless a key names another method. An atom's number is its place in the cell, and a bonded neighbour is any atom within about 1.3 times the sum of the covalent radii, which at a saddle can be a mere contact. Energies count from the surface before the step, with any arriving gas far away. An imaginary wavenumber is from DFT's curvature along a direction that the optimiser's model gave, so its size is roughly a lower limit. Stiff vibrations are the harmonic ones above 1300 cm⁻¹, of the atoms around the reacting bonds alone. A slab's gap and edges are those of the whole thin slab at its k-points, surface states and underside included, so they aren't the material's own. Those points omit Γ, so they can overstate even the slab's gap, and serve only to compare states. Where a molecule has no bound empty level, its LUMO is a state of its box. The dipole is the whole cell's, and is positive where its positive end is on top. Bader's charges are left out where their basins were doubtful, and on a slab with covalent bonds between like atoms, where their signs can mislead. Hirshfeld's are on another scale, and are usually several times smaller. ", "in_order": [{"state": "the surface before the step", "is": "a minimum", "lengths_Å": {"As4–As6": 2.58}, "bonded_neighbours_Å": {"As4": "As10 2.50, As11 2.50, As6 2.58", "As6": "As14 2.50, As12 2.50, As4 2.58"}, "hirshfeld_charges_e": {"As4": 0.07, "As6": 0.07}, "gap_eV": {"r²SCAN+rVV10": 1.17, "HSE06-D3(BJ)": 1.63}, "band_edges_from_the_vacuum_eV": {"r²SCAN+rVV10": {"highest_filled": -5.33, "lowest_empty": -4.15}, "HSE06-D3(BJ)": {"highest_filled": -5.55, "lowest_empty": -3.92}}, "dipole_e_Å": -0.37}, {"state": "the arriving gas", "is": "a molecule of H₂S", "lengths_Å": {"S75–H76": 1.34}, "stiff_vibrations_per_cm": [2695, 2709], "bonded_neighbours_Å": {"S75": "H76 1.34, H77 1.34", "H76": "S75 1.34"}, "hirshfeld_charges_e": {"S75": -0.1, "H76": 0.05}, "homo_lumo_gap_eV": {"r²SCAN+rVV10": 6.15, "HSE06-D3(BJ)": 6.45}}, {"state": "the path's start", "is": "a minimum", "energy_eV": -0.23, "lengths_Å": {"S75–As6": 3.72, "H76–As4": 3.36, "S75–H76": 1.34, "As4–As6": 2.58}, "stiff_vibrations_per_cm": [2670, 2689], "bonded_neighbours_Å": {"As4": "As11 2.50, As10 2.51, As6 2.58", "As6": "As14 2.50, As12 2.51, As4 2.58", "S75": "H76 1.34, H77 1.34", "H76": "S75 1.34"}, "hirshfeld_charges_e": {"As4": 0.06, "As6": 0.06, "S75": -0.04, "H76": 0.05}, "gap_eV": {"r²SCAN+rVV10": 1.19, "HSE06-D3(BJ)": 1.65}, "dipole_e_Å": -0.17}, {"state": "the saddle", "is": "a saddle", "energy_eV": 1.11, "lengths_Å": {"S75–As6": 2.68, "H76–As4": 1.58, "S75–H76": 2.11, "As4–As6": 2.53}, "angles_deg": {"H76–S75–As6": 73, "As4–As6–S75": 75, "S75–H76–As4": 117, "As6–As4–H76": 86}, "imaginary_wavenumber_per_cm": 567, "stiff_vibrations_per_cm": [1760, 2642], "bonded_neighbours_Å": {"As4": "H76 1.58, As10 2.49, As11 2.51, As6 2.53", "As6": "As12 2.51, As4 2.53, As14 2.73, S75 2.68", "S75": "H77 1.34, As6 2.68", "H76": "As4 1.58"}, "hirshfeld_charges_e": {"As4": 0.14, "As6": 0.15, "S75": -0.15, "H76": 0.0}, "gap_eV": {"r²SCAN+rVV10": 0.99, "HSE06-D3(BJ)": 1.44}, "dipole_e_Å": -0.36}, {"state": "the path's end", "is": "a minimum", "lengths_Å": {"S75–As6": 2.36, "H76–As4": 1.51, "S75–H76": 3.25, "As4–As6": 2.56}, "stiff_vibrations_per_cm": [2173, 2615], "bonded_neighbours_Å": {"As4": "H76 1.51, As10 2.48, As11 2.51, As6 2.56", "As6": "S75 2.36, As12 2.52, As4 2.56, As14 2.97", "S75": "H77 1.35, As6 2.36", "H76": "As4 1.51"}, "hirshfeld_charges_e": {"As4": 0.16, "As6": 0.17, "S75": -0.13, "H76": 0.0}, "dipole_e_Å": -0.21}]}, "structures": {"about": "Positions in Å of the reacting groups and the atoms that hold them, with the vacuum along +z. The slab is periodic in its plane, so two bonded atoms may be printed a cell apart. The minima and saddles are r²SCAN+rVV10's.", "the path's start": "As4 6.20 6.22 16.71; As6 8.02 8.04 16.73; As10 7.19 4.41 15.30; As11 4.41 7.19 15.26; As12 9.84 7.07 15.30; As14 7.07 9.83 15.27; S75 8.51 5.65 19.53; H76 7.25 5.24 19.75; H77 8.26 6.86 20.04", "the saddle": "As4 6.26 6.24 16.47; As6 8.12 7.87 16.97; As10 7.26 4.30 15.28; As11 4.31 7.25 15.23; As12 9.87 7.00 15.41; As14 7.13 9.83 15.33; S75 8.30 5.99 18.86; H76 6.39 5.80 17.98; H77 7.74 6.94 19.63", "the path's end": "As4 6.27 6.21 16.38; As6 8.19 7.72 17.17; As10 7.28 4.23 15.29; As11 4.33 7.28 15.21; As12 9.89 6.95 15.47; As14 7.15 9.85 15.38; S75 8.77 6.18 18.86; H76 5.75 5.74 17.73; H77 7.77 6.69 19.60"}, "run_times": ["relaxations with the learned potential PET-MAD and D3(BJ) (74 atoms): 29 s on 8 vCPUs (AMD EPYC).", "search for the step's paths with the learned potential PET-MAD and D3(BJ) (77 atoms): 546 s on 16 vCPUs (Intel Xeon).", "r²SCAN+rVV10 relaxation in VASP, with the learned potential PET-MAD choosing the steps, 4 runs (74 to 77 atoms): 330 to 1,953 s each on 32 vCPUs (AMD EPYC, Intel Xeon).", "r²SCAN+rVV10 single point in VASP, after a rough start in RPBE, 7 runs (74 to 77 atoms): 1,285 to 2,706 s each on 32 vCPUs (AMD EPYC, Intel Xeon).", "r²SCAN+rVV10 relaxation of a molecule in VASP, with the learned potential PET-MAD choosing the steps (3 atoms): 89 s on 8 vCPUs (Intel Xeon).", "r²SCAN+rVV10 single point of a molecule in VASP, after a rough start in RPBE (3 atoms): 83 s on 8 vCPUs (Intel Xeon).", "r²SCAN+rVV10 search for saddles and their ends in VASP, with the learned potential PET-MAD choosing the steps (77 atoms): 8,227 s on 32 vCPUs (AMD EPYC).", "rev-vdW-DF2 single point in VASP, after a rough start in RPBE, 5 runs (74 to 77 atoms): 526 to 1,087 s each on 32 vCPUs (AMD EPYC, Intel Xeon).", "RPBE single point in VASP, after a rough start in RPBE, 5 runs (74 to 77 atoms): 500 to 1,029 s each on 32 vCPUs (AMD EPYC).", "HSE06-D3(BJ) single point in VASP, after a rough start in RPBE, 5 runs (74 to 77 atoms): 7,606 to 14,555 s each on 32 vCPUs (AMD EPYC, Intel Xeon).", "rev-vdW-DF2 single point of a molecule in VASP, after a rough start in RPBE (3 atoms): 31 s on 8 vCPUs (AMD EPYC).", "RPBE single point of a molecule in VASP, after a rough start in RPBE (3 atoms): 19 s on 8 vCPUs (AMD EPYC).", "HSE06-D3(BJ) single point of a molecule in VASP, after a rough start in RPBE (3 atoms): 25 s on 8 vCPUs (AMD EPYC).", "r²SCAN+rVV10 force constants by finite differences in VASP, 4 runs (74 to 77 atoms): 8,202 to 12,464 s each on 32 vCPUs (AMD EPYC).", "r²SCAN+rVV10 force constants by finite differences in VASP (3 atoms): 328 s on 8 vCPUs (AMD EPYC)."]}